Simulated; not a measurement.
{"material": "ScPd on GaAs(110)", "family": "metallic compounds on III–V and II–VI semiconductors", "design": {"semiconductor": "GaAs", "face": "(110)", "contact": "ScPd"}, "name": "ScPd on GaAs(110)", "semiconductor": "GaAs", "semiconductor_face": "(110)", "contact": "ScPd", "contact_structure": "relaxed from COD 1523179", "contact_space_group": "Pm-3m", "spin": "none, so any magnetic order is left out", "terminating_element": null, "segregated_element": null, "method": "Periodic cells of alternating semiconductor and contact, each with two interfaces and its own orientation of the contact, which takes the strain. The learned potential PET-MAD chose each cell's endings and arrangement. Our DFT code then relaxed all but the semiconductor's middle in r²SCAN (PAW, 480 eV). A barrier joins r²SCAN's Fermi level to the bulk's HSE06 band edges through the electrostatic potential in that middle, with spin–orbit coupling in the valence edge. It and the interface energy are means of the cell's two interfaces. The interface energy is against the bulk semiconductor and the strained contact, whose strain energy is the learned potential's, at the chemical potentials given, which are in the middle of any range that is left free, and against the pure element for any added atoms. That with no reservoir has each cell at the potentials that favour it least, of those that the two crystals allow. A relaxation has settled once its forces are under 0.12 eV/Å and the next step promises under 0.03 eV, or once they are under 0.35 eV/Å and two steps have gained under 0.03 eV.", "check_against_measurements": {"summary": "This method failed its comparison with measurements on such contacts. Against 47 published barriers of cleanly laid contacts on III–V crystals, nearly all pure metals and two on an antimony-covered face, it was 0.30 eV off (root mean square), and 0.19 eV too low on average. The difference between two contacts on one crystal was 0.22 eV off, which is worse than the 0.17 eV of predicting none, though the difference between two semiconductors under one metal did beat that. These compounds, the ordered alloys and interface energies are unchecked. So these values are this method's, and aren't known to be a real contact's.", "properties": {}}, "notes": ["arsenic's chemical potential is against its layers as r²SCAN relaxed them, which lie much further apart than in grey arsenic", "every interface is clean and at 0 K; the search lets the outer 3 to 4 Å of each crystal mix, which for a reactive metal can take up most or all of the contact, as that may be only 11 Å thick", "the search is short and can miss the lowest arrangement, and the barriers have no image lowering or band bending", "the k-mesh is shifted to leave out the zone's centre, so states at a band's very edge aren't sampled; a negative barrier means that the Fermi level lies in the band, and its size is rough", "VASP supplied the band edges' small steps from the k-mesh to the true extrema, and the spin–orbit shift"], "caution": "Some of these results are doubtful; see the notes after them.", "electron_barrier_eV": 0.51, "hole_barrier_eV": 0.72, "hse06_band_gap_eV": 1.23, "interface_energy_J_per_m2": -0.01, "interface_energy_with_no_reservoir_J_per_m2": 0.92, "values_are": "means over the cells", "cells_without_a_result": 0, "barrier_standard_error_eV": 0.1, "barrier_standard_error_is": "from the 0.14 eV by which such a contact's cells usually scatter", "chemical_potentials_against_the_elements_eV": {"Ga": -0.45, "As": -0.45, "Sc": -0.93, "Pd": -0.93}, "cells": [{"contact_face": "(110)", "contact_strains_percent": [-0.6, -0.6], "area_angstrom2": 45.5, "formula": "As26Ga23Pd16Sc19", "electron_barrier_eV": 0.48, "hole_barrier_eV": 0.74, "interface_energy_J_per_m2": 0.02, "k_mesh": [6, 4, 1], "largest_force_eV_per_angstrom": 0.077, "relaxation_settled": true, "thickest_mixed_layer_angstrom": 0.6, "contact_atoms": 35, "contact_atoms_over_3.6_angstrom_from_the_semiconductors": 20, "structure_from_the_learned_potential": {"lattice_angstrom": [[0.0, 5.671, 0.0], [-8.019, 0.0, 0.0], [-2.728, -2.576, 38.587]], "species": ["Sc", "Sc", "Sc", "Pd", "Pd", "Pd", "Pd", "Pd", "Pd", "Sc", "Sc", "Sc", "As", "Ga", "Sc", "As", "As", "As", "Ga", "Ga", "Ga", "Ga", "As", "As", "Ga", "As", "Ga", "As", "Ga", "As", "Ga", "As", "Ga", "As", "Ga", "As", "Ga", "As", "Ga", "As", "Ga", "As", "Ga", "As", "Ga", "As", "Ga", "As", "Ga", "As", "Ga", "As", "As", "As", "Ga", "Ga", "Ga", "As", "Ga", "As", "Sc", "Sc", "As", "Sc", "Pd", "As", "Pd", "Pd", "Sc", "Sc", "Sc", "Pd", "Sc", "Pd", "Sc", "Pd", "Sc", "Pd", "Sc", "Pd", "Sc", "Pd", "Sc", "Pd"], "cartesian_positions_angstrom": [[-6.682, 6.036, -16.807], [-4.031, 2.199, -16.77], [-1.357, 4.07, -16.717], [-1.333, 1.244, -16.63], [-6.709, 3.232, -16.638], [-4.01, 4.997, -16.552], [0.013, 5.246, -14.612], [-5.353, 1.381, -14.621], [-2.834, 2.908, -14.538], [-2.564, 5.82, -14.22], [-7.989, 2.291, -14.242], [-5.449, 4.264, -14.169], [-7.732, 4.291, -12.273], [-1.802, 2.938, -12.155], [-4.389, 1.779, -12.1], [-3.798, 4.537, -12.031], [-6.053, 1.487, -10.086], [-2.012, 1.468, -10.071], [-7.991, 5.643, -10.16], [-4.07, 5.664, -9.823], [-6.049, 2.817, -8.022], [-1.95, 2.829, -8.021], [-8.015, 4.288, -8.081], [-3.997, 4.181, -7.952], [-4.01, 0.0, -6.015], [-6.015, 1.418, -6.015], [0.0, 0.0, -6.015], [-2.005, 1.418, -6.015], [-2.005, 2.835, -4.01], [-4.01, 4.253, -4.01], [-6.015, 2.835, -4.01], [0.0, 4.253, -4.01], [0.0, 0.0, -2.005], [-2.005, 1.418, -2.005], [-4.01, 0.0, -2.005], [-6.015, 1.418, -2.005], [-6.015, 2.835, 0.0], [0.0, 4.253, 0.0], [-2.005, 2.835, 0.0], [-4.01, 4.253, 0.0], [-4.01, 0.0, 2.005], [-6.015, 1.418, 2.005], [0.0, 0.0, 2.005], [-2.005, 1.418, 2.005], [-2.005, 2.835, 4.01], [-4.01, 4.253, 4.01], [-6.015, 2.835, 4.01], [0.0, 4.253, 4.01], [0.0, 0.0, 6.015], [-2.005, 1.418, 6.015], [-4.01, 0.0, 6.015], [-6.015, 1.418, 6.015], [-4.0, 4.176, 7.961], [-0.007, 4.316, 8.085], [-1.952, 2.856, 7.974], [-6.07, 2.812, 8.057], [-3.945, 5.679, 9.82], [-5.954, 1.36, 10.091], [-0.152, 5.606, 10.231], [-2.022, 1.633, 10.109], [-4.097, 1.959, 12.149], [-1.249, 3.437, 12.187], [-3.761, 4.712, 12.15], [-6.488, 5.484, 12.46], [-1.416, 0.496, 12.656], [-6.801, 2.808, 12.82], [-8.041, 4.409, 14.711], [-2.707, 2.372, 14.709], [-2.784, 5.282, 14.728], [-8.108, 1.518, 14.833], [-5.328, 3.388, 14.95], [-5.435, 0.525, 15.077], [-6.767, 5.3, 17.191], [-6.752, 2.49, 17.209], [-4.035, 1.527, 17.198], [-4.062, 4.381, 17.284], [-1.426, 3.427, 17.088], [-1.418, 0.546, 17.163], [-5.429, 3.409, 19.576], [-5.407, 0.585, 19.518], [-2.74, 5.333, 19.552], [-2.754, 2.516, 19.498], [-8.098, 1.536, 19.522], [-8.126, 4.36, 19.394]]}, "structure_relaxed_in_r2scan": {"lattice_angstrom": [[0.0, 5.671, 0.0], [-8.019, 0.0, 0.0], [-2.711, -2.597, 38.551]], "species": ["Sc", "Sc", "Sc", "Pd", "Pd", "Pd", "Pd", "Pd", "Pd", "Sc", "Sc", "Sc", "As", "Ga", "Sc", "As", "As", "As", "Ga", "Ga", "Ga", "Ga", "As", "As", "Ga", "As", "Ga", "As", "Ga", "As", "Ga", "As", "Ga", "As", "Ga", "As", "Ga", "As", "Ga", "As", "Ga", "As", "Ga", "As", "Ga", "As", "Ga", "As", "Ga", "As", "Ga", "As", "As", "As", "Ga", "Ga", "Ga", "As", "Ga", "As", "Sc", "Sc", "As", "Sc", "Pd", "As", "Pd", "Pd", "Sc", "Sc", "Sc", "Pd", "Sc", "Pd", "Sc", "Pd", "Sc", "Pd", "Sc", "Pd", "Sc", "Pd", "Sc", "Pd"], "cartesian_positions_angstrom": [[-6.712, 6.042, -16.774], [-4.028, 2.2, -16.77], [-1.368, 4.072, -16.735], [-1.346, 1.242, -16.62], [-6.706, 3.215, -16.671], [-4.035, 5.031, -16.553], [-0.068, 5.19, -14.617], [-5.33, 1.408, -14.617], [-2.782, 2.922, -14.515], [-2.608, 5.84, -14.252], [-7.965, 2.244, -14.248], [-5.492, 4.29, -14.195], [-7.67, 4.224, -12.24], [-1.793, 2.974, -12.144], [-4.44, 1.858, -12.144], [-3.818, 4.549, -12.029], [-6.042, 1.482, -10.06], [-2.0, 1.461, -10.072], [-7.98, 5.635, -10.17], [-4.048, 5.692, -9.832], [-6.047, 2.824, -8.029], [-1.951, 2.819, -8.029], [-8.016, 4.29, -8.066], [-3.994, 4.188, -7.963], [-4.01, 0.0, -6.015], [-6.015, 1.418, -6.015], [0.0, 0.0, -6.015], [-2.005, 1.418, -6.015], [-2.005, 2.835, -4.01], [-4.01, 4.253, -4.01], [-6.015, 2.835, -4.01], [0.0, 4.253, -4.01], [0.0, 0.0, -2.005], [-2.005, 1.418, -2.005], [-4.01, 0.0, -2.005], [-6.015, 1.418, -2.005], [-6.015, 2.835, 0.0], [0.0, 4.253, 0.0], [-2.005, 2.835, 0.0], [-4.01, 4.253, 0.0], [-4.01, 0.0, 2.005], [-6.015, 1.418, 2.005], [0.0, 0.0, 2.005], [-2.005, 1.418, 2.005], [-2.005, 2.835, 4.01], [-4.01, 4.253, 4.01], [-6.015, 2.835, 4.01], [0.0, 4.253, 4.01], [0.0, 0.0, 6.015], [-2.005, 1.418, 6.015], [-4.01, 0.0, 6.015], [-6.015, 1.418, 6.015], [-4.005, 4.189, 7.958], [-0.016, 4.32, 8.068], [-1.966, 2.863, 7.982], [-6.074, 2.818, 8.073], [-3.945, 5.705, 9.819], [-5.981, 1.338, 10.07], [-0.192, 5.575, 10.238], [-2.038, 1.651, 10.106], [-4.114, 1.982, 12.183], [-1.258, 3.42, 12.248], [-3.796, 4.722, 12.148], [-6.506, 5.459, 12.473], [-1.425, 0.477, 12.66], [-6.798, 2.786, 12.775], [-8.023, 4.379, 14.692], [-2.715, 2.372, 14.689], [-2.747, 5.272, 14.77], [-8.086, 1.509, 14.842], [-5.333, 3.395, 14.935], [-5.401, 0.505, 15.02], [-6.764, 5.314, 17.18], [-6.749, 2.498, 17.223], [-4.035, 1.526, 17.163], [-4.047, 4.363, 17.246], [-1.409, 3.41, 17.098], [-1.398, 0.56, 17.156], [-5.412, 3.406, 19.532], [-5.41, 0.58, 19.495], [-2.741, 5.324, 19.518], [-2.732, 2.489, 19.475], [-8.088, 1.538, 19.532], [-8.118, 4.376, 19.432]]}}, {"contact_face": "(100)", "contact_strains_percent": [5.5, -0.6], "area_angstrom2": 68.2, "formula": "As41Ga34Pd24Sc31", "electron_barrier_eV": 0.53, "hole_barrier_eV": 0.7, "interface_energy_J_per_m2": -0.05, "rough_electron_barriers_at_the_semiconductors_upper_and_lower_faces_from_the_field_in_its_middle_eV": [0.45, 0.61], "k_mesh": [4, 4, 1], "largest_force_eV_per_angstrom": 0.072, "relaxation_settled": true, "thickest_mixed_layer_angstrom": 3.6, "contact_atoms": 55, "contact_atoms_over_3.6_angstrom_from_the_semiconductors": 31, "structure_from_the_learned_potential": {"lattice_angstrom": [[4.01, 5.671, 0.0], [-8.019, 5.671, 0.0], [-2.535, 1.859, 40.225]], "species": ["Sc", "Sc", "Sc", "Sc", "Sc", "Sc", "Pd", "Pd", "Pd", "Pd", "Pd", "Pd", "Sc", "Sc", "Sc", "Sc", "Sc", "Sc", "As", "As", "As", "As", "As", "As", "As", "Ga", "Ga", "Ga", "Ga", "Ga", "Ga", "As", "As", "As", "Ga", "As", "Ga", "As", "Ga", "As", "Ga", "As", "Ga", "As", "Ga", "As", "Ga", "As", "Ga", "As", "Ga", "As", "Ga", "As", "Ga", "As", "Ga", "As", "Ga", "As", "Ga", "As", "Ga", "As", "Ga", "As", "Ga", "As", "Ga", "As", "Ga", "As", "Ga", "As", "Ga", "As", "As", "As", "Ga", "Ga", "Ga", "As", "Ga", "Ga", "Ga", "As", "As", "As", "Sc", "As", "As", "Sc", "Ga", "As", "Sc", "Sc", "Sc", "Sc", "Sc", "As", "Pd", "Pd", "Pd", "Pd", "Pd", "Pd", "Sc", "Sc", "Sc", "Sc", "Sc", "Sc", "Pd", "Pd", "Pd", "Pd", "Pd", "Pd", "Sc", "Sc", "Sc", "Sc", "Sc", "Sc", "Pd", "Pd", "Pd", "Pd", "Pd", "Pd"], "cartesian_positions_angstrom": [[-1.227, 5.947, -16.75], [-5.946, 4.881, -16.665], [1.225, 3.907, -16.464], [-4.038, 7.718, -16.675], [-3.155, 3.183, -16.26], [-0.606, 0.976, -16.234], [-1.753, 8.095, -15.162], [-4.198, 9.757, -15.147], [0.933, 6.534, -15.015], [-3.705, 5.657, -15.13], [-6.192, 7.362, -14.837], [-0.817, 3.011, -14.553], [-1.359, 5.653, -13.616], [1.689, 4.556, -13.447], [-5.915, 4.576, -13.497], [-4.092, 7.686, -13.022], [-2.875, 2.653, -12.564], [0.321, 1.538, -12.442], [-1.481, 7.874, -12.235], [-3.673, 5.145, -12.364], [-4.137, 10.264, -12.075], [-0.327, 4.0, -11.837], [1.943, 7.076, -10.178], [-6.007, 7.182, -10.19], [-1.927, 7.105, -9.9], [-4.005, 5.778, -9.974], [0.006, 5.558, -9.907], [-4.008, 11.364, -9.864], [-2.027, 2.768, -8.086], [-6.03, 8.452, -8.075], [-1.963, 8.573, -7.971], [-3.973, 4.276, -8.039], [-4.023, 9.889, -7.971], [-0.013, 4.164, -7.95], [-4.01, 5.671, -6.015], [-2.005, 7.088, -6.015], [0.0, 0.0, -6.015], [-6.015, 7.088, -6.015], [0.0, 5.671, -6.015], [-2.005, 1.418, -6.015], [-2.005, 8.506, -4.01], [-4.01, 4.253, -4.01], [2.005, 2.835, -4.01], [-4.01, 9.924, -4.01], [-2.005, 2.835, -4.01], [0.0, 4.253, -4.01], [-4.01, 5.671, -2.005], [-2.005, 7.088, -2.005], [0.0, 0.0, -2.005], [-6.015, 7.088, -2.005], [0.0, 5.671, -2.005], [-2.005, 1.418, -2.005], [-2.005, 8.506, 0.0], [-4.01, 4.253, 0.0], [2.005, 2.835, 0.0], [-4.01, 9.924, 0.0], [-2.005, 2.835, 0.0], [0.0, 4.253, 0.0], [-4.01, 5.671, 2.005], [-2.005, 7.088, 2.005], [0.0, 0.0, 2.005], [-6.015, 7.088, 2.005], [0.0, 5.671, 2.005], [-2.005, 1.418, 2.005], [-2.005, 8.506, 4.01], [-4.01, 4.253, 4.01], [2.005, 2.835, 4.01], [-4.01, 9.924, 4.01], [-2.005, 2.835, 4.01], [0.0, 4.253, 4.01], [-4.01, 5.671, 6.015], [-2.005, 7.088, 6.015], [0.0, 0.0, 6.015], [-6.015, 7.088, 6.015], [0.0, 5.671, 6.015], [-2.005, 1.418, 6.015], [-3.997, 9.88, 7.976], [-0.01, 4.3, 8.032], [-6.044, 8.53, 7.99], [-1.972, 8.438, 8.04], [-2.014, 2.846, 7.99], [-4.032, 4.279, 8.112], [-3.964, 11.362, 9.863], [0.003, 5.811, 9.99], [-4.548, 5.67, 10.336], [-2.151, 7.076, 10.095], [2.015, 7.214, 10.148], [-6.166, 7.386, 10.131], [-2.496, 4.205, 10.832], [-0.126, 4.537, 12.106], [-3.744, 10.369, 12.132], [0.062, 1.868, 12.126], [-1.078, 8.504, 11.882], [-3.801, 5.502, 13.105], [-3.891, 8.124, 13.587], [1.983, 4.908, 13.757], [-1.345, 6.02, 14.019], [-3.19, 2.996, 13.967], [-6.228, 5.433, 14.294], [-0.864, 1.592, 14.602], [-6.42, 8.095, 14.926], [-1.585, 8.393, 15.4], [-3.633, 5.144, 15.759], [-0.937, 3.897, 15.74], [0.776, 6.389, 15.804], [-4.25, 9.833, 15.848], [-4.336, 7.469, 16.9], [1.347, 4.063, 17.208], [-1.408, 6.069, 17.33], [-3.113, 3.008, 17.287], [-0.408, 1.04, 17.145], [-1.986, 10.204, 17.388], [-0.87, 3.493, 18.899], [-6.243, 7.162, 18.9], [-3.679, 5.291, 18.835], [1.132, 6.332, 18.87], [-4.362, 10.07, 18.847], [-1.314, 8.228, 19.12], [-0.55, 1.096, 20.376], [-5.91, 4.88, 20.595], [-3.138, 3.025, 20.593], [1.449, 3.906, 20.404], [-3.827, 7.696, 20.254], [-1.181, 5.843, 20.549], [-0.894, 3.459, 22.095], [-6.132, 7.23, 22.027], [-3.565, 5.38, 22.028], [1.15, 6.32, 22.042], [-4.264, 10.067, 21.947], [-1.376, 8.245, 22.176]]}, "structure_relaxed_in_r2scan": {"lattice_angstrom": [[4.01, 5.671, 0.0], [-8.019, 5.671, 0.0], [-2.434, 1.82, 40.264]], "species": ["Sc", "Sc", "Sc", "Sc", "Sc", "Sc", "Pd", "Pd", "Pd", "Pd", "Pd", "Pd", "Sc", "Sc", "Sc", "Sc", "Sc", "Sc", "As", "As", "As", "As", "As", "As", "As", "Ga", "Ga", "Ga", "Ga", "Ga", "Ga", "As", "As", "As", "Ga", "As", "Ga", "As", "Ga", "As", "Ga", "As", "Ga", "As", "Ga", "As", "Ga", "As", "Ga", "As", "Ga", "As", "Ga", "As", "Ga", "As", "Ga", "As", "Ga", "As", "Ga", "As", "Ga", "As", "Ga", "As", "Ga", "As", "Ga", "As", "Ga", "As", "Ga", "As", "Ga", "As", "As", "As", "Ga", "Ga", "Ga", "As", "Ga", "Ga", "Ga", "As", "As", "As", "Sc", "As", "As", "Sc", "Ga", "As", "Sc", "Sc", "Sc", "Sc", "Sc", "As", "Pd", "Pd", "Pd", "Pd", "Pd", "Pd", "Sc", "Sc", "Sc", "Sc", "Sc", "Sc", "Pd", "Pd", "Pd", "Pd", "Pd", "Pd", "Sc", "Sc", "Sc", "Sc", "Sc", "Sc", "Pd", "Pd", "Pd", "Pd", "Pd", "Pd"], "cartesian_positions_angstrom": [[-1.186, 6.047, -16.842], [-5.943, 4.813, -16.714], [1.144, 3.882, -16.492], [-4.112, 7.695, -16.759], [-3.022, 3.272, -16.243], [-0.61, 0.904, -16.181], [-1.741, 8.109, -15.244], [-4.224, 9.66, -15.195], [0.901, 6.668, -14.996], [-3.718, 5.711, -15.185], [-6.188, 7.309, -14.862], [-0.765, 2.958, -14.517], [-1.379, 5.649, -13.665], [1.712, 4.636, -13.532], [-5.894, 4.514, -13.54], [-4.094, 7.665, -12.979], [-2.861, 2.665, -12.553], [0.359, 1.53, -12.468], [-1.48, 7.832, -12.187], [-3.678, 5.134, -12.325], [-4.125, 10.258, -12.074], [-0.275, 4.012, -11.871], [1.942, 7.065, -10.161], [-6.004, 7.186, -10.169], [-1.939, 7.082, -9.872], [-4.02, 5.759, -9.957], [-0.0, 5.545, -9.927], [-4.005, 11.369, -9.876], [-2.029, 2.76, -8.09], [-6.028, 8.465, -8.07], [-1.97, 8.573, -7.964], [-3.973, 4.266, -8.018], [-4.022, 9.898, -7.969], [-0.018, 4.166, -7.946], [-4.01, 5.671, -6.015], [-2.005, 7.088, -6.015], [0.0, 0.0, -6.015], [-6.015, 7.088, -6.015], [0.0, 5.671, -6.015], [-2.005, 1.418, -6.015], [-2.005, 8.506, -4.01], [-4.01, 4.253, -4.01], [2.005, 2.835, -4.01], [-4.01, 9.924, -4.01], [-2.005, 2.835, -4.01], [0.0, 4.253, -4.01], [-4.01, 5.671, -2.005], [-2.005, 7.088, -2.005], [0.0, 0.0, -2.005], [-6.015, 7.088, -2.005], [0.0, 5.671, -2.005], [-2.005, 1.418, -2.005], [-2.005, 8.506, 0.0], [-4.01, 4.253, 0.0], [2.005, 2.835, 0.0], [-4.01, 9.924, 0.0], [-2.005, 2.835, 0.0], [0.0, 4.253, 0.0], [-4.01, 5.671, 2.005], [-2.005, 7.088, 2.005], [0.0, 0.0, 2.005], [-6.015, 7.088, 2.005], [0.0, 5.671, 2.005], [-2.005, 1.418, 2.005], [-2.005, 8.506, 4.01], [-4.01, 4.253, 4.01], [2.005, 2.835, 4.01], [-4.01, 9.924, 4.01], [-2.005, 2.835, 4.01], [0.0, 4.253, 4.01], [-4.01, 5.671, 6.015], [-2.005, 7.088, 6.015], [0.0, 0.0, 6.015], [-6.015, 7.088, 6.015], [0.0, 5.671, 6.015], [-2.005, 1.418, 6.015], [-3.985, 9.884, 7.965], [0.002, 4.323, 8.037], [-6.039, 8.548, 7.982], [-1.97, 8.428, 8.065], [-1.995, 2.858, 8.002], [-4.022, 4.273, 8.074], [-3.975, 11.376, 9.85], [0.002, 5.861, 9.996], [-4.558, 5.587, 10.284], [-2.142, 7.09, 10.127], [2.045, 7.228, 10.145], [-6.131, 7.353, 10.082], [-2.499, 4.173, 10.966], [-0.08, 4.574, 12.101], [-3.698, 10.376, 12.105], [0.185, 1.914, 12.128], [-1.141, 8.656, 11.93], [-3.855, 5.494, 13.134], [-3.98, 8.11, 13.538], [2.022, 4.924, 13.829], [-1.381, 5.996, 14.011], [-3.213, 2.972, 14.059], [-6.289, 5.431, 14.338], [-0.852, 1.626, 14.574], [-6.459, 8.121, 14.837], [-1.63, 8.376, 15.299], [-3.68, 5.124, 15.776], [-1.005, 3.914, 15.744], [0.696, 6.409, 15.821], [-4.242, 9.716, 15.873], [-4.504, 7.349, 16.874], [1.291, 4.04, 17.172], [-1.467, 6.122, 17.346], [-3.104, 3.004, 17.33], [-0.472, 0.943, 17.103], [-2.038, 10.023, 17.429], [-0.852, 3.462, 18.89], [-6.287, 7.062, 18.89], [-3.764, 5.241, 18.815], [1.129, 6.29, 18.872], [-4.425, 10.051, 18.812], [-1.189, 8.209, 19.233], [-0.542, 1.059, 20.387], [-5.921, 4.802, 20.652], [-3.057, 3.062, 20.654], [1.423, 3.846, 20.365], [-3.823, 7.649, 20.183], [-1.132, 5.843, 20.59], [-0.846, 3.39, 22.154], [-6.026, 7.198, 22.006], [-3.552, 5.449, 21.953], [1.218, 6.316, 22.036], [-4.38, 9.989, 21.831], [-1.17, 8.267, 22.286]]}}], "notes_on_the_results": {"notes": ["in cells 1 and 2 the two interfaces together are rich in the semiconductor's anions, as the search could choose among a face's endings and add atoms; a real contact with fewer to draw on could have another barrier", "in 1 of its 2 cells the two crystals have mixed, so the interface isn't abrupt: the barrier there is that of the mixed layer found, and not of the contact's own crystal and face, and the interface energy includes the heat of that reaction, as far as this thin cell and short search let it go", "the search could add or remove atoms at the chemical potentials given, as if from a reservoir, and the interface energy includes what that gained; had the two crystals been their only source, with pure elements left over, the same cells would give 0.92 J/m², or less if those elements reacted in turn", "the calculated gap is 0.2 to 0.4 eV narrower than the measured one"]}, "run_times": ["structure search with the learned potential PET-MAD, 2 runs (84 to 130 atoms): 481 to 633 s each on 16 vCPUs (AMD EPYC).", "r²SCAN relaxation in our DFT code, 2 runs (84 to 130 atoms): 157 to 313 s each on 16 vCPUs (Intel Xeon).", "r²SCAN single point in our DFT code (84 atoms): 385 s on 16 vCPUs (AMD EPYC).", "r²SCAN single point in our DFT code (130 atoms): 404 s on 16 vCPUs (Intel Xeon)."]}